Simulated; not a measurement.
{"formula": "AgAu", "space_group": "Pmmn", "property": "Mössbauer parameters", "of": {"nucleus": "197Au"}, "method": {"name": "r²SCAN", "program": "dft", "known_error": "Those of linear gold(I) were 11 to 38% too small, and those of square-planar gold(III) up to 1.9 mm/s off, most of all where the measured one is near zero."}, "notes": ["Spin–orbit coupling is left out, which can move the gradients at and beside Au. In our tests it moved some heavy elements' by next to nothing, and Bi's in Bi₂Se₃ by over half."], "values": {"sites": {"Au": {"isomer_shift_mm_per_s": null, "quadrupole_splitting_mm_per_s": 0.55, "Vzz_1e21_V_per_m2": 4.86, "asymmetry": 0.65, "Vzz_axis": "along c"}}}, "structure": {"origin_choice": 2, "cell": {"a": 2.884, "b": 4.806, "c": 5.027}, "sites": [["Ag", "2a", 0.25, 0.25, 0.0866], ["Au", "2b", 0.25, 0.75, 0.4113]], "relaxed_in": "r²SCAN", "starting_structure": "a calculated one from the Alexandria database"}, "ground_state": {"method": "r²SCAN", "program": "dft", "energy_above_hull_meV_per_atom": 26, "magnetic_order": "none"}, "notes_on_the_results": {"notes": ["The parameters are for atoms at rest. Velocities are for the γ ray of 77.3 keV. The splitting has the sign of eQVzz, for the ground level's tabulated quadrupole moment Q of +547 mb (Stone, IAEA, INDC(NDS)-0833, 2021).", "At Au the isomer shift comes out as +0.27 mm/s.", "By Löwdin's projections in the DFT code, Au's d orbitals hold 9.79 electrons, and dxy + dx²−y² − (dxz + dyz)/2 − dz² is −0.01, with z along the axis of Vzz. These counts move charge from anions to cations, so they compare only between sites with like neighbours, and to about 0.03 electron. A positive imbalance makes Vzz more positive, but uneven p orbitals, which aren't counted, often outweigh it.", "The isomer shift is against a source in Pt, from the density at the nucleus by a straight line that is fitted to the measured shifts of 12 sites. It misses those by nearly a fifth of their range, so the shift isn't given as a value.", "The remaining notes are on the crystal's structure and ground state.", "The crystal lies 26 meV per atom above another structure of this formula, one built by analogy with a form of CuAu, in space group P4/mmm."]}, "run_times": {"this_property": ["r²SCAN single point with electric field gradients (4 atoms, 14,280 k-points): 43 s on 16 vCPUs (Intel Xeon).", "r²SCAN single point with electric field gradients on a coarser k-mesh as a check (4 atoms, 5,544 k-points): 98 s on 4 vCPUs (Intel Xeon).", "r²SCAN single point (4 atoms, 3,000 k-points): 64 s on 4 vCPUs (Intel Xeon).", "Together these used 22 vCPU-minutes."]}}